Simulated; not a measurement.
{"formula": "CsPuSe2", "space_group": "R-3m", "property": "relaxed structure and formation energy", "method": {"name": "r²SCAN+rVV10", "program": "dft", "known_error": "On compounds of Pa to Cm in our tests, with or without rVV10, it missed over 50 measured formation enthalpies by 0.07 to 0.08 eV per atom and 147 volumes by 2.2% on average."}, "notes": ["A learned potential took the relaxation's first steps, and DFT finished it. No distortion of lower symmetry was looked for, except any that an order of spins or orbitals brings, so the crystal may be unstable against one.", "The values with spin–orbit coupling rest on a further run, with no atom moved and the spins started along c. All the others leave it out. With Pa to Cm we haven't tested the coupling's effect on the formation energy against measurement, and it can differ much between functionals and between programs.", "The hull is built from a list of measured and predicted phases of these elements, in the same method. Most of those were relaxed by a learned potential and then loosely by DFT, which in a few left the potential's cell as it was.", "In our tests the cohesive energies of Th to Cm missed by up to 1 eV per atom.", "The density takes Pu's mass number as 244.", "The formation energy is relative to bcc Cs, distorted δ-Pu (not its usual form, antiferromagnetic in r²SCAN+rVV10, unlike the real metal) and trigonal Se.", "A partly filled 5f shell has several states in r²SCAN, and a calculation can end in one that is up to 0.1 eV per atom above the lowest, with another gap and another ranking of the magnetic orders.", "The moments on plutonium are the spins alone, without the orbital moment, which opposes the spin and is usually as large or larger. The real moments on plutonium, and their order, may be quite different, or they may vanish. With five 5f electrons plutonium's real moment is about 1 μB at most, and with six it is zero, so a larger spin here doesn't mean a larger real moment.", "Plutonium has no stable isotope, so this crystal is radioactive.", "r²SCAN+rVV10 can choose the wrong magnetic order, or give one to a crystal that really has none."], "caution": "Some of these results are doubtful; see the notes after them.", "values": {"formation_energy_eV_per_atom": -1.83, "energy_above_hull_meV_per_atom": 0, "cohesive_energy_eV_per_atom": 4.3, "band_gap_eV": 0.33, "gap_is_direct": false, "least_direct_gap_eV": 0.81, "density_g_per_cm3": 6.58, "volume_Å3_per_atom": 33.74, "magnetic_order": "ferromagnetic", "kind_of_order_is_decided_in_this_method": false, "net_moment_μB_per_formula_unit": 5.0, "formation_energy_with_spin_orbit_eV_per_atom": -1.81, "band_gap_with_spin_orbit_eV": 0.36, "dimensions_of_bonding": 3, "is_polar": false, "nearest_neighbours_Å": {"Pu–Se": 2.95, "Cs–Se": 3.6}, "neighbours": {"Cs": "6 Se at 3.60 Å", "Pu": "6 Se at 2.95 Å [PuSe₆ octahedron, angles 85 to 95°]", "Se": "3 Pu at 2.95 Å and 3 Cs at 3.60 Å"}, "lowest_mixture_of_other_formulas": [{"formula": "Cs2Pu3Se6", "space_group": "C2/m", "share_of_atoms": 0.55, "formation_energy_eV_per_atom": -1.771, "structure_is_from": "Alexandria"}, {"formula": "CsPu2Se3", "space_group": "P6_3/mmc", "share_of_atoms": 0.3, "formation_energy_eV_per_atom": -1.843, "structure_is_by_analogy": true}, {"formula": "Cs2Se", "space_group": "Pnma", "share_of_atoms": 0.15, "formation_energy_eV_per_atom": -1.319, "structure_is_from": "the Materials Project"}], "energy_above_that_mixture_meV_per_atom": -105}, "structure": {"cell": {"a": 4.341, "c": 24.81}, "sites": [["Cs", "3a", 0, 0, 0], ["Pu", "3b", 0, 0, 0.5], ["Se", "6c", 0, 0, 0.2293]], "relaxed_in": "r²SCAN+rVV10", "before_relaxation": {"source": "a calculated one from the Alexandria database", "space_group": "R-3m", "cell": {"a": 4.336, "c": 25.01}, "sites": [["Cs", "3a", 0, 0, 0], ["Pu", "3b", 0, 0, 0.5], ["Se", "6c", 0, 0, 0.2279]]}}, "notes_on_the_results": {"notes": ["Through its 6 Se, Pu shares edges with 6 Pu. That count leaves out Cs.", "Another structure of this formula, one from Alexandria in space group P6_3/mmc, lies 2 meV per atom below the crystal, which counts as a tie, and has nearly the same volume.", "The magnetic order is undecided, since the lowest states are too close to rank with confidence.", "A distortion to a lower symmetry strains the crystal by up to 0.9%, which is averaged out in the structure that is given.", "The band gap is indirect, from Γ to a point near k = (0.27, 0.24, 1.32). Both edges of the gap belong to the majority spin. The least direct gap within one spin lies at the zone-boundary point k = (0.5, 0, 0.5). r²SCAN puts the filled 5f levels of plutonium too high and the empty ones too low, so the real gap may be much wider than r²SCAN's. Here k is in the reciprocal axes of the conventional cell."]}, "run_times": {"relaxation_and_ground_state": ["The learned potential PET-OMat, first guess at the structure, which DFT may not use (4 atoms): 6 s on 4 vCPUs (AMD EPYC).", "r²SCAN+rVV10 single point, 14 runs (spin-polarised): from 28 s (4 atoms, 196 k-points, light settings) to 6.3 min (8 atoms, 196 k-points, light settings) on 4 vCPUs (Intel Xeon), summing to 19 min.", "r²SCAN+rVV10 single point, 8 runs (8 atoms, spin-polarised): from 24 s (196 k-points, light settings) to 43 s (96 k-points, light settings) on 16 vCPUs (Intel Xeon), summing to 4.4 min.", "r²SCAN+rVV10 relaxation, 4 runs (spin-polarised): from 50 s (4 atoms, 144 k-points, 6 steps) to 2.1 min (8 atoms, 80 k-points, 5 steps) on 16 vCPUs (Intel Xeon), summing to 5.6 min.", "r²SCAN+rVV10 single point with band energies, 2 runs (4 atoms, 288 k-points, spin-polarised): 28 s (bands at 63 k-points) and 37 s (bands at 273 k-points) on 16 vCPUs (Intel Xeon).", "r²SCAN+rVV10 single point with band energies (4 atoms, 100 k-points, bands at 14 k-points, spin-polarised): 61 s on 4 vCPUs (Intel Xeon).", "r²SCAN+rVV10+SOC single point with band energies (4 atoms, 100 k-points, bands at 14 k-points): 1.9 min on 16 vCPUs (Intel Xeon).", "Together these used 4.8 vCPU-hours."]}}